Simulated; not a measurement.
{"formula": "LiCrGe2O6", "space_group": "P2_1/c", "property": "relaxed structure and ground state", "method": {"name": "r²SCAN+U (U = 1 eV on Cr)", "program": "dft", "in_general": "The crystal is relaxed with density functional theory in a plane-wave PAW code, using r²SCAN+U, with spin. That is r²SCAN, a meta-GGA functional, with Dudarev's U of 1.4 eV on Ti, 1 eV on V, 1 eV on Cr, 1.7 eV on Mn, 2.5 eV on Fe, 2.3 eV on Co, 2.4 eV on Ni, 2.7 eV on Mo and 3 eV on W. DFT starts from a learned potential's guess (PET-MAD or PET-OMat) where that lies near the starting structure, and from the starting structure too where the guess goes far. A few collinear magnetic orders are tried wherever a moment survives, and the relaxation keeps the starting symmetry unless such an order, or an order of the orbitals, lowers it. All this is at 0 K, for perfectly ordered crystals, without zero-point energy, spin–orbit coupling or long-range dispersion forces. Each U acts on the metal's d orbitals, made orthogonal to its neighbours' orbitals. Shinagawa et al. fitted the values to oxides' enthalpies and cathodes' voltages (2026, arXiv:2611.35542), and we refitted V's and Fe's to measured enthalpies, since theirs act on other orbitals and are too strong on these. With a U the d electrons can settle in several states. So where a magnetic ion's electrons have a choice of orbitals, or a magnet has little or no gap, the DFT code searches for the lowest state within the cell. Where its orbitals have less symmetry than the crystal, the atoms are free to follow. Bonding puts some charge into orbitals that are formally empty, most often under 0.4 of an electron for each orbital and spin, but up to about 0.75 in those that point at the anions around trivalent or tetravalent Mn or Ni. So a d shell's printed occupations add up to more than its ion's count, by about 0.3 for a divalent ion in an oxide, 1 for a trivalent one, 2 for a tetravalent one, and 2 to 4.5 where it is formally empty.", "caveats": ["The reference energies of O₂, F₂, Cl₂ and each metal with a U, and most values of U, were fitted to measured formation enthalpies, which may have included this crystal's."]}, "caution": "Some of these results are doubtful; see the notes after them.", "values": {"volume_Å3_per_atom": 10.85, "density_g_per_cm3": 4.59, "formation_energy_eV_per_atom": -2.113, "band_gap_eV": 3.09, "least_direct_gap_eV": 3.2, "magnetic_order": "ferromagnetic", "net_spin_moment_μB_per_formula_unit": 3.0, "largest_atomic_spin_moment_μB": 2.39}, "structure": {"cell": {"a": 9.528, "b": 8.738, "c": 5.349, "beta": 103}, "sites": [["Li", "4e", 0.2439, 0.0097, 0.461], ["Cr", "4e", 0.2486, 0.6593, 0.4599], ["Ge", "4e", 0.0548, 0.1588, 0.8259], ["Ge", "4e", 0.4527, 0.1558, 0.2284], ["O", "4e", 0.1126, 0.1863, 0.1603], ["O", "4e", 0.133, 0.5048, 0.2428], ["O", "4e", 0.1359, 0.6679, 0.7403], ["O", "4e", 0.3575, 0.6667, 0.1823], ["O", "4e", 0.3817, 0.2079, 0.4939], ["O", "4e", 0.3855, 0.5257, 0.6713]], "relaxed_in": "r²SCAN+U (U = 1 eV on Cr)", "starting_structure": "a measured one from the Crystallography Open Database", "before_relaxation": {"space_group": "P2_1/c", "cell": {"a": 9.52, "b": 8.719, "c": 5.341, "beta": 103.15}, "sites": [["Li", "4e", 0.2429, 0.0141, 0.4639], ["Cr", "4e", 0.2487, 0.6599, 0.4614], ["Ge", "4e", 0.0542, 0.1584, 0.8246], ["Ge", "4e", 0.4532, 0.1556, 0.2266], ["O", "4e", 0.1129, 0.1891, 0.1577], ["O", "4e", 0.1308, 0.5072, 0.2447], ["O", "4e", 0.1359, 0.6679, 0.7409], ["O", "4e", 0.3573, 0.6675, 0.1841], ["O", "4e", 0.3824, 0.2094, 0.4903], ["O", "4e", 0.3858, 0.5259, 0.6688]]}}, "measured": ["Measured at 295 K: a = 9.520 Å, b = 8.719 Å, c = 5.341 Å and β = 103.15° (Redhammer et al., Acta Crystallographica C, 2008; COD 2016855). The relaxed volume is 0.5% larger. In the measured cell, the relaxed fractional coordinates put every atom within 0.05 Å of its measured place."], "notes_on_the_results": {"notes": ["Relaxed LiCrGe₂O₆: space group P2_1/c, 40 atoms in the primitive cell, 10.85 Å³ per atom, 4.59 g/cm³", "Neighbours: Li has 6 O at 2.03 to 2.37 Å [LiO₆ octahedron, uneven bonds, angles 74 to 114°]. Cr has 6 O at 1.92 to 2.06 Å [CrO₆ octahedron, angles 80 to 99°]. Ge1 and Ge2 have 4 O at 1.71 to 1.77 Å [GeO₄ tetrahedron, angles 101 to 118°]. O1 and O5 have 2 Ge at 1.75 to 1.77 Å (123 to 127° apart) and 1 Li at 2.16 to 2.37 Å. O2 has 1 Ge at 1.72 Å, 1 Cr at 1.95 Å and 1 Li at 2.03 Å. O3 and O4 have 1 Ge at 1.77 Å, 2 Cr at 2.00 to 2.06 Å and 1 Li at 2.08 to 2.09 Å. O6 has 1 Ge at 1.71 Å, 1 Cr at 1.92 Å (Ge–O–Cr 148°) and 1 Li at 2.29 Å. The shortest Li–Ge distance is 2.87 Å, Li–Cr 3.04 Å, Cr–Cr 3.11 Å, Ge–Ge 3.11 Å and Cr–Ge 3.23 Å.", "Formation energy: −2.113 eV per atom, from bcc Li (space group Im-3m), Cr's fitted energy, Ge (space group Fd-3m) and O₂'s fitted energy.", "Magnetism: undecided, since the lowest states are too close to rank with confidence. One has opposed spins and no net moment, and the results here are for another, which is ferromagnetic, with a net moment of 3.00 μB per formula unit (μ₀M = 0.322 T). The moments within atomic spheres, whose radii are about 0.4 of each atom's shortest bond and so grow with it, are Cr 2.39 μB.", "No state is clearly lower than this one, of those found from 15 collinear starts. On the structure relaxed from parallel spins, rougher runs with fewer k-points give the states these energies in meV per Cr, by the share of Cr–Cr pairs that are opposed: none at 3.11 Å, none at 5.47 Å and all at 5.59 Å, −0.3; parallel, 0; none at 3.11 Å, all at 5.47 Å and all at 5.59 Å, +0.1; none at 3.11 Å, all at 5.47 Å and none at 5.59 Å, +0.4; all at 3.11 Å, all at 5.47 Å and all at 5.59 Å, +2.5. With the full k-points, and relaxed only where that promised a gain, the best other state lies 0.3 meV per Cr lower. That is within these runs' error, and here parallel spins are shown. The gap depends on the order: in r²SCAN+U and on the same k-points, the other state, with opposed spins and no net moment, has a gap that is 0.13 eV wider. In the rougher runs, an opposed order at +2.6 meV per Cr has a gap in r²SCAN+U that is 0.41 eV wider than parallel spins'. The list leaves out further states, from +1.1 up.", "Occupations of the d shells' natural orbitals, out of 1 for each spin, with U = 1 eV on Cr: Cr, majority 0.98 × 3, 0.29, 0.28 and minority 0.23, 0.22, 0.09 × 2, 0.07.", "Band gap (r²SCAN+U): 3.09 eV, indirect, from a point near k = (0.5, 0.42, 0) to a point near k = (0.39, 0, −0.42). Both edges belong to the majority spin. The least direct gap within one spin is 3.20 eV, at a point near k = (0.36, 0.05, −0.41). Here k is in the reciprocal axes of the conventional cell."]}, "run_times": {"this_calculation": ["r²SCAN+U single point, 20 runs (spin-polarised): from 7 s (40 atoms, 16 k-points, light settings) to 78 s (40 atoms, 96 k-points) on 16 vCPUs, summing to 7.8 min.", "r²SCAN+U single point (40 atoms, 16 k-points, light settings): 15 s on 4 vCPUs (AMD EPYC).", "r²SCAN+U relaxation (40 atoms, 24 k-points, spin-polarised, 6 steps): 26 s on 16 vCPUs (AMD EPYC).", "r²SCAN+U single point with band energies, 3 runs (40 atoms, 96 k-points, spin-polarised): from 27 s (bands at 23 k-points) to 57 s (bands at 68 k-points) on 16 vCPUs (AMD EPYC), summing to 2.2 min.", "Together these used 2.8 vCPU-hours."]}}